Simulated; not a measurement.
{"formula": "Cs2TlCu2F7", "space_group": "I4/mmm", "property": "magnetic ground state among collinear orders", "method": {"name": "r²SCAN", "program": "dft", "known_error": "On oxides and halides that come out as metals without a U in our tests, it told rightly whether a magnet has a net moment or is an antiferromagnet in 25 of 44, and gave moments to 32 of 38 that have no magnetic order. Its competing phases and elements may have used any of our builds. Put on one zero, their energies agreed within 0.13 meV per atom in nine of ten, but about one magnetic run in fifty ended in another state."}, "notes": ["The moments are spins alone, and a site's is that within a sphere whose radius is about 0.4 of its atom's shortest bond.", "A label such as F2 counts that element's sites, in the structure's order.", "The values with spin–orbit coupling rest on a further run, with no atom moved and the spins started along c. All the others leave it out.", "Without a U, r²SCAN can turn an insulating oxide or halide with moments into a metal.", "r²SCAN can give a metal moments that are too large, or that the real one lacks, and can choose the wrong order."], "caution": "Some of these results are doubtful; see the notes after them.", "structure": {"cell": {"a": 4.268, "c": 22.013}, "sites": [["Cs", "4e", 0, 0, 0.1822], ["Tl", "2a", 0, 0, 0], ["Cu", "4e", 0, 0, 0.4124], ["F", "2b", 0, 0, 0.5], ["F", "4e", 0, 0, 0.3263], ["F", "8g", 0, 0.5, 0.0882]], "relaxed_in": "r²SCAN", "starting_structure": "a calculated one from the Alexandria database"}, "values": {"magnetic_order": "antiferromagnetic", "kind_of_order_is_decided_in_this_method": true, "net_moment_μB_per_formula_unit": 0.0, "site_moments_μB": {"Cu": [0.75, -0.75], "F2": [0.07, -0.07], "F3": [0.05, -0.05]}, "with_spin_orbit": {"sizes_of_spin_moments_μB": {"Cu": 0.75}}, "without_it_on_the_same_k_points": {"sizes_of_spin_moments_μB": {"Cu": 0.75}}, "list_of_orders": [{"order": "spins opposed in all of the Cu–Cu pairs at 3.87 Å, none at 4.26 Å and none at 7.77 Å", "energy_meV_per_magnetic_atom": -22}, {"order": "the ground state's order (spins opposed in all of the Cu–Cu pairs at 3.87 Å, none at 4.26 Å and all at 7.77 Å)", "energy_meV_per_magnetic_atom": -21}, {"order": "spins opposed in all of the Cu–Cu pairs at 3.87 Å, half at 4.26 Å and half at 7.77 Å", "energy_meV_per_magnetic_atom": -19.3}, {"order": "spins opposed in all of the Cu–Cu pairs at 3.87 Å, all at 4.26 Å and half at 7.77 Å", "energy_meV_per_magnetic_atom": -13.3}, {"order": "parallel spins", "energy_meV_per_magnetic_atom": 0}]}, "ground_state": {"method": "r²SCAN", "program": "dft", "energy_above_hull_meV_per_atom": 39}, "notes_on_the_results": {"notes": ["By their coarse meshes of k-points, the list's energies can be several meV off.", "Spins are opposed in all of the Cu–Cu pairs at 3.86 Å and in none at 4.27 Å. The spins form alternating (001) layers, 3.9 to 7.2 Å apart. The pairs that F bridges at over 140° are Cu–F–Cu at 3.86 Å (180°), all opposed; and Cu–F–Cu at 4.27 Å (179°), all parallel.", "This is the lowest state found from nine collinear starts. The list's distances and energies, per Cu, are from rougher runs with fewer k-points, on the structure relaxed from parallel spins. With the two compared states relaxed and with the full k-points, this state lies 23 meV per Cu below parallel spins. The order that is lowest in the list has no final run to set against this one, so the pattern of the opposed spins is in doubt. The list leaves out further states, from 0.0 up.", "The Cu ions lie on a symmetry axis and, by a rough count from the net moment, may have their d level partly filled, and no run started from a Jahn–Teller distortion that alternates from ion to ion. So r²SCAN could have missed a gap that needs such a distortion, or an order of the orbitals or charges."]}}